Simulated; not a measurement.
{"formula": "Sr2InPuO6", "space_group": "P2_1/c", "property": "magnetic ground state among collinear orders", "method": {"name": "r²SCAN", "program": "dft", "known_error": "On compounds of Ce, Yb and the actinides in our tests, it told rightly whether a magnet has a net moment or is an antiferromagnet in 29 of 41, and gave moments to 30 of 43 that have no magnetic order."}, "notes": ["The moments are spins alone, and a site's is that within a sphere whose radius is about 0.4 of its atom's shortest bond.", "A label such as O1 counts that element's sites, in the structure's order.", "The values with spin–orbit coupling rest on a further run, with no atom moved and the spins started along c. All the others leave it out. A small change in an actinide's spin doesn't show that the coupling matters little.", "A partly filled 5f shell has several states in r²SCAN, and a calculation can end in one that is up to 0.1 eV per atom above the lowest, with another gap and another ranking of the magnetic orders.", "The moments on plutonium are the spins alone, without the orbital moment, which opposes the spin and is usually as large or larger. The real moments on plutonium, and their order, may be quite different, or they may vanish.", "r²SCAN puts the filled 5f levels of plutonium too high and the empty ones too low, so the real gap may be much wider than r²SCAN's, as it was by 1.5 to 2 eV in our tests of three dioxides."], "caution": "Some of these results are doubtful; see the notes after them.", "structure": {"cell": {"a": 5.86, "b": 5.96, "c": 10.171, "beta": 125.01}, "sites": [["Sr", "4e", 0.239, 0.0424, 0.749], ["In", "2a", 0, 0, 0], ["Pu", "2d", 0.5, 0, 0.5], ["O", "4e", 0.1636, 0.2047, 0.4549], ["O", "4e", 0.2484, 0.711, 0.4521], ["O", "4e", 0.3401, 0.029, 0.2518]], "relaxed_in": "r²SCAN", "starting_structure": "a calculated one from the Alexandria database"}, "values": {"magnetic_order": "ferromagnetic", "kind_of_order_is_decided_in_this_method": true, "net_moment_μB_per_formula_unit": 3.0, "magnetisation_T": 0.24, "site_moments_μB": {"Pu": 2.75, "O1": -0.03}, "with_spin_orbit": {"sizes_of_spin_moments_μB": {"Pu": 2.56}, "net_spin_moment_μB_per_formula_unit": 2.84}, "without_it_on_the_same_k_points": {"sizes_of_spin_moments_μB": {"Pu": 2.75}, "net_spin_moment_μB_per_formula_unit": 3.0}, "list_of_orders": [{"order": "spins opposed in all of the Pu–Pu pairs at 5.86 Å, half at 5.90 Å and none at 5.96 Å", "energy_meV_per_magnetic_atom": -0.8}, {"order": "spins opposed in none of the Pu–Pu pairs at 5.86 Å, half at 5.90 Å and none at 5.96 Å", "energy_meV_per_magnetic_atom": -0.5}, {"order": "parallel spins", "energy_meV_per_magnetic_atom": 0}, {"order": "spins opposed in none of the Pu–Pu pairs at 5.86 Å, half at 5.90 Å and all at 5.96 Å", "energy_meV_per_magnetic_atom": 0.2}]}, "ground_state": {"method": "r²SCAN", "program": "dft", "energy_above_hull_meV_per_atom": 1}, "notes_on_the_results": {"notes": ["By their coarse meshes of k-points, the list's energies can be several meV off.", "This is the lowest state found from nine collinear starts. The list's distances and energies, per Pu, are from rougher runs with fewer k-points, on the structure relaxed from parallel spins. With the full k-points, and relaxed only where that promised a gain, the best other state lies 1.2 meV per Pu higher. The list leaves out further states, from +0.7 up."]}}